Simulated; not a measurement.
{"formula": "TlScSeS", "space_group": "R3m", "property": "relaxed structure and formation energy", "method": {"name": "r²SCAN+rVV10", "program": "our DFT code"}, "notes": ["A learned potential took the relaxation's first steps, and DFT finished it. No distortion of lower symmetry was looked for, except any that an order of spins or orbitals brings, so the crystal may be unstable against one.", "The values with spin–orbit coupling rest on a further run, with no atom moved. All the others leave it out. In our tests on six compounds, our DFT code and VASP differed by 0.01 eV per atom on average in the coupling's effect on the formation energy.", "The hull is built from a list of measured and predicted phases of these elements, in the same method. Most of those were relaxed by a learned potential and then loosely by DFT, which in a few left the potential's cell as it was.", "In our tests the cohesive energies of 22 transition metals missed by 0.4 eV per atom on average, and a compound carries its elements' errors in proportion.", "Without spin–orbit coupling, which lowers free atoms of Tl, Pb, Bi and Po, the cohesive energy is too high.", "Our list of phases has no other structure of this formula, so none was compared.", "Without spin–orbit coupling, a narrow gap in r²SCAN+rVV10 of a compound of Sb, Te, Hg or Tl can be too wide as well as too narrow."], "structure": {"cell": {"a": 3.833, "c": 22.948}, "sites": [["Tl", "3a", 0, 0, 0], ["Sc", "3a", 0, 0, 0.1646], ["Se", "3a", 0, 0, 0.5665], ["S", "3a", 0, 0, 0.7721]], "relaxed_in": "r²SCAN+rVV10", "before_relaxation": {"source": "a calculated one from the Alexandria database", "space_group": "R3m", "cell": {"a": 3.876, "c": 23.155}, "sites": [["Tl", "3a", 0, 0, 0], ["Sc", "3a", 0, 0, 0.1649], ["Se", "3a", 0, 0, 0.5668], ["S", "3a", 0, 0, 0.7737]]}}, "values": {"formation_energy_eV_per_atom": -1.512, "energy_above_hull_meV_per_atom": 20, "cohesive_energy_eV_per_atom": 4.6, "band_gap_eV": 0.73, "gap_is_direct": false, "least_direct_gap_eV": 1.81, "density_g_per_cm3": 6.15, "volume_Å3_per_atom": 24.33, "magnetic_order": "none", "formation_energy_with_spin_orbit_eV_per_atom": -1.475, "band_gap_with_spin_orbit_eV": 0.63, "least_direct_gap_with_spin_orbit_eV": 1.77, "dimensions_of_bonding": 3, "is_polar": true, "nearest_neighbours_Å": {"Sc–S": 2.6, "Sc–Se": 2.72, "Tl–Se": 3.19}, "neighbours": {"Tl": "3 Se at 3.19 Å and 3 S at 3.28 Å [distorted TlSe₃S₃ trigonal prism]", "Sc": "3 S at 2.60 Å and 3 Se at 2.72 Å [ScS₃Se₃ octahedron, angles 87 to 95°]", "Se": "3 Sc at 2.72 Å and 3 Tl at 3.19 Å", "S": "3 Sc at 2.60 Å and 3 Tl at 3.28 Å"}, "shortest_distances_of_other_pairs_Å": {"Tl–Sc": 3.78, "Tl–Tl": 3.83, "Sc–Sc": 3.83}, "lowest_mixture_of_other_formulas": [{"formula": "TlScS2", "space_group": "P6_3/mmc", "share_of_atoms": 0.5, "formation_energy_eV_per_atom": -1.608, "structure_is_from": "the Materials Project"}, {"formula": "TlScSe2", "space_group": "R-3m", "share_of_atoms": 0.5, "formation_energy_eV_per_atom": -1.457, "structure_is_from": "the Materials Project"}], "energy_above_that_mixture_meV_per_atom": 20}, "notes_on_the_results": {"notes": ["Through its 3 Se and 3 S, Tl shares a face with 1 Sc, edges with 6 Tl and 3 Sc, and corners with 9 Sc. Through its 3 Se and 3 S, Sc shares a face with 1 Tl, edges with 3 Tl and 6 Sc, and corners with 9 Tl.", "The formation energy is relative to hcp Tl, hcp Sc (ferromagnetic in r²SCAN+rVV10, unlike the real metal; the moments lower that metal by about 40 meV per Sc atom), trigonal Se and orthorhombic S₈.", "No moments survive from a start with parallel spins.", "The band gap is indirect, from the zone-boundary point k = (0, 0, 1.5) to the zone-boundary point k = (0, 0.5, 1). The least direct gap lies at the zone-boundary point k = (0, 0, 1.5). Here k is in the reciprocal axes of the conventional cell."], "on_the_method": {"known_error": "On compounds with a large volume per atom in our tests, it missed measured formation enthalpies by 0.06 eV per atom and volumes by 1.7% on average. Its competing phases and elements may have used any of our builds. Put on one zero, their energies agreed within 0.13 meV per atom in nine of ten, but about one magnetic run in fifty ended in another state."}}, "run_times": {"relaxation_and_ground_state": ["The learned potential PET-MAD, first guess at the structure, which DFT may not use (4 atoms): 12 s on 4 vCPUs (AMD EPYC).", "Our DFT code, r²SCAN+rVV10 single point, 2 runs (4 atoms): 3 s (196 k-points) and 5 s (100 k-points, spin-polarised) on 4 vCPUs (AMD EPYC).", "Our DFT code, r²SCAN+rVV10 relaxation, 2 runs (4 atoms): 6 s (400 k-points, 3 steps) and 13 s (100 k-points, 8 steps) on 4 vCPUs.", "Our DFT code, r²SCAN+rVV10 single point with band energies, 2 runs (4 atoms, 256 k-points): 4 s (bands at 16 k-points) and 6 s (bands at 154 k-points) on 4 vCPUs (AMD EPYC).", "Our DFT code, r²SCAN+rVV10+SOC single point with band energies (4 atoms, 196 k-points, bands at 9 k-points): 6 s on 4 vCPUs (AMD EPYC).", "Together these used 3.7 vCPU-minutes."]}}